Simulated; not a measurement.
{"formula": "LiZnInF6", "space_group": "P4_2nm", "property": "band gap", "method": {"name": "HSE06, without phonons or spin–orbit coupling, but for the values that name the coupling", "program": "dft"}, "notes": ["HSE06's band edges were sought on its k-mesh, at points where the ground state's bands lie at or near their edges, and where its own levels pointed to a narrower gap. So a place that symmetry doesn't fix is usually taken from those bands, and is only rough.", "Coordinates of k are in the reciprocal axes of the conventional cell."], "values": {"band_gap_eV": 6.54, "gap_type": "indirect", "valence_top_at": "near k = (0.43, 0.03, 0)", "conduction_bottom_at": "Γ", "least_direct_gap_eV": 6.81, "least_direct_gap_at": "Γ", "band_gap_with_spin_orbit_eV": 6.53}, "structure": {"cell": {"a": 4.764, "c": 9.446}, "sites": [["Li", "2a", 0, 0, 0], ["Zn", "2a", 0, 0, 0.331], ["In", "2a", 0, 0, 0.6652], ["F", "4c", 0.1918, 0.1918, 0.1654], ["F", "4c", 0.1983, 0.1983, 0.4952], ["F", "4c", 0.2005, 0.2005, 0.8329]], "relaxed_in": "r²SCAN", "starting_structure": "a calculated one from the Alexandria database"}, "ground_state": {"method": "r²SCAN", "program": "dft", "energy_above_hull_meV_per_atom": 6, "band_gap_eV": 4.82, "magnetic_order": "none"}, "notes_on_the_results": {"notes": ["The gap with spin–orbit coupling is HSE06's, less the 0.01 eV that the coupling takes from the gap in r²SCAN on this structure."], "on_the_method": {"known_error": "In our tests on 19 halides to which it gave over 6 eV, HSE06 was 2 eV narrower than the measured gap on average."}}, "run_times": {"this_property": ["HSE06 single point with band energies (18 atoms, 32 k-points, bands at 1 k-point): 23 s on 16 vCPUs (Intel Xeon).", "r²SCAN+SOC single point with band energies (18 atoms, 75 k-points, with a search for the band edges over many further k-points): 18 s on 16 vCPUs (AMD EPYC).", "Together these used 11 vCPU-minutes.", "Of these, the runs added for a study of the band edges with spin–orbit coupling (methods run: r²SCAN+SOC) used 4.8 vCPU-minutes.", "A calculation may also rest on runs that weren't added for it."]}}